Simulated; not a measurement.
{"formula": "Rb2Pb(SeO4)2", "space_group": "R-3m", "property": "orbital make-up of the electronic states", "method": {"name": "r²SCAN, with Löwdin's projections of the states", "program": "our DFT code", "known_error": "In our tests on 61 crystals, our DFT code and VASP agreed within 0.05 eV on a centre and 1 point on a share nine times in ten, but another choice of orbitals often changes a share by 10 to 60% of itself, and typically moves a centre by 0.1 eV, or by 0.3 for an early metal's d and 0.7 for a metal's p."}, "notes": ["Our DFT code projects the states on free atoms' orbitals, made orthogonal by Löwdin's method, and our own script averages over energy, so counts and shares are approximate.", "A shell's centre is the mean energy of the middle 80% of its filled states, over all its element's atoms, and its marks are the means around their 10% and 90% points. Its count includes its share of the bonds, so a formally empty shell has one too.", "What a shell has below the lowest energy that is counted, as in the 2s bands of N, O and F, is left out, so its count can be short.", "Energies are from the valence-band top, and states are counted down to −12 eV, or −17 for Rb 4p and Pb 6s. A shell may have gaps between its marks, so its centre is a mean and needn't be a level. Weight in a distant band can pull a mark far out, and the centre too.", "The shares of the highest filled and the lowest empty state are means over any states that are degenerate with them. Those within 0.3 eV can differ, since a flatter band nearby can outweigh that state.", "These states are calculated without spin–orbit coupling, which would split Pb 6p, Rb 4p and Se 4p.", "The remaining notes are on the crystal's structure and ground state.", "The gap in r²SCAN is typically 20 to 30% too narrow, by our tests.", "With spin–orbit coupling a gap in r²SCAN is usually too narrow, so it needn't be nearer the real one than the gap without."], "caution": "Some of these results are doubtful; see the notes after them.", "values": {"filled_shells": {"Rb 4p": {"electrons_per_atom": 6.0, "centre_eV": -8.31, "lower_mark_eV": -8.8, "upper_mark_eV": -7.8}, "Pb 6s": {"electrons_per_atom": 1.9, "centre_eV": -5.12, "lower_mark_eV": -6.7, "upper_mark_eV": -0.5}, "Pb 6p": {"electrons_per_atom": 0.8, "centre_eV": -2.89, "lower_mark_eV": -6.8, "upper_mark_eV": -1.7}, "Se 4p": {"electrons_per_atom": 1.4, "centre_eV": -5.16, "lower_mark_eV": -5.7, "upper_mark_eV": -4.2}, "O 2p": {"electrons_per_atom": 4.9, "centre_eV": -2.15, "lower_mark_eV": -5.8, "upper_mark_eV": -0.6}}, "shares_within_0.3_eV_of_the_valence_band_top_percent": {"O 2p": 83, "Pb 6s": 14, "the rest": 2}, "shares_within_0.3_eV_of_the_conduction_band_bottom_percent": {"Pb 6p": 30, "O 2p": 24, "Se 4p": 5, "the rest": 40}, "shares_of_the_highest_filled_state_percent": {"O 2p": 82, "Pb 6s": 16, "the rest": 2}, "shares_of_the_lowest_empty_state_percent": {"Pb 6p": 31, "O 2p": 20, "Se 4p": 7, "the rest": 43}}, "structure": {"cell": {"a": 5.783, "c": 21.987}, "sites": [["Rb", "6c", 0, 0, 0.1988], ["Pb", "3a", 0, 0, 0], ["Se", "6c", 0, 0, 0.3975], ["O", "6c", 0, 0, 0.3232], ["O", "18h", 0.1556, 0.8444, 0.5771]], "relaxed_in": "r²SCAN", "starting_structure": "a calculated one from the Materials Cloud three-dimensional crystals database, as copied in the data set Massive Atomic Diversity"}, "ground_state": {"method": "r²SCAN", "program": "our DFT code", "energy_above_hull_meV_per_atom": 0, "magnetic_order": "none"}, "notes_on_the_results": {"notes": ["The highest energy at which Rb 4p holds most of the states is −7.93 eV, and the next band begins 1.45 eV above that.", "The rest of the states lies in shells that aren't named, such as most elements' outer s, or in no orbital, as between the atoms. At the conduction-band bottom it is so large that the named shells are a poor description. Most metals' empty p shells aren't projected on, so their neighbours' counts and shares take in part of that weight."]}, "run_times": {"this_property": ["Our DFT code, r²SCAN single point with density of states (13 atoms, 5×5×5 k-mesh, 12×12×12 k-mesh for the density of states): 17 s on 16 vCPUs (AMD EPYC)."]}}